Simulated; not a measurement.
{"formula": "Sc4Ir3Pd", "space_group": "P4/mmm", "property": "orbital make-up of the electronic states", "method": {"name": "r²SCAN, with Löwdin's projections of the states", "program": "our DFT code", "known_error": "In our tests on 61 crystals, our DFT code and VASP agreed within 0.05 eV on a centre and 1 point on a share nine times in ten, but another choice of orbitals often changes a share by 10 to 60% of itself, and typically moves a centre by 0.1 eV, or by 0.3 for an early metal's d and 0.7 for a metal's p."}, "notes": ["Our DFT code projects the states on free atoms' orbitals, made orthogonal by Löwdin's method, and our own script averages over energy, so counts and shares are approximate.", "A shell's centre is the mean energy of the middle 80% of its filled states, over all its element's atoms, and its marks are the means around their 10% and 90% points. Its count includes its share of the bonds, so a formally empty shell has one too.", "Energies are from the Fermi level, and states are counted down to −12 eV, or −17 for Sc 3d. A shell may have gaps between its marks, so its centre is a mean and needn't be a level. Weight in a distant band can pull a mark far out, and the centre too.", "Densities of states are of both spins, and are converged to about 5%, except beside narrow peaks and in dips. Those at the Fermi level are averaged over about 0.1 eV, so beside a steep edge they take in its tail.", "The rest of the states lies in shells that aren't named, such as most elements' outer s, or in no orbital, as between the atoms. Most metals' empty p shells aren't projected on, so their neighbours' counts and shares take in part of that weight.", "The d shell of Sc is wide enough to take in part of the neighbours' states, so its weight in the filled states and at the Fermi level can be too high.", "These states are calculated without spin–orbit coupling, which would split Ir 5d."], "values": {"filled_shells": {"Sc 3d": {"electrons_per_atom": 1.8, "centre_eV": -3.01, "lower_mark_eV": -4.9, "upper_mark_eV": -0.9}, "Ir 5d": {"electrons_per_atom": 8.1, "centre_eV": -3.14, "lower_mark_eV": -4.6, "upper_mark_eV": -1.9}, "Pd 4d": {"electrons_per_atom": 9.3, "centre_eV": -3.89, "lower_mark_eV": -4.8, "upper_mark_eV": -2.3}}, "states_at_the_fermi_level_per_eV_per_atom": 0.42, "mean_states_per_eV_per_atom_in_ranges_from_the_fermi_level": {"−1.5 to 0 eV": 0.33, "−0.3 to 0 eV": 0.33, "0 to 0.3 eV": 0.46, "0 to 1.5 eV": 0.74}, "shares_at_the_fermi_level_percent": {"Sc 3d": 33, "Ir 5d": 33, "Pd 4d": 7, "the rest": 27}, "states_at_the_fermi_level_per_eV_per_atom_of_its_element": {"Sc 3d": 0.28, "Ir 5d": 0.36, "Pd 4d": 0.23}}, "structure": {"cell": {"a": 4.52, "c": 6.601}, "sites": [["Sc", "4i", 0, 0.5, 0.2479], ["Ir", "1a", 0, 0, 0], ["Ir", "1b", 0, 0, 0.5], ["Ir", "1c", 0.5, 0.5, 0], ["Pd", "1d", 0.5, 0.5, 0.5]], "relaxed_in": "r²SCAN", "starting_structure": "a calculated one from the Alexandria database"}, "ground_state": {"method": "r²SCAN", "program": "our DFT code", "energy_above_hull_meV_per_atom": 6, "magnetic_order": "none"}, "notes_on_the_results": {"notes": ["Within 1.5 eV of the Fermi level the density of states, per eV and atom and averaged over about 0.1 eV, is highest (1.07) at the upper end of that range. Within 1.5 eV of the Fermi level it is lowest (0.20) at −0.50 eV."]}, "run_times": {"this_property": ["Our DFT code, r²SCAN single point with density of states (8 atoms, 384 k-points, 2,250-point k-mesh for the density of states): 17 s on 16 vCPUs (AMD EPYC)."]}}